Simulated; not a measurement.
{"formula": "K2PbSnTe4", "space_group": "I-42m", "property": "band gap", "method": {"name": "HSE06, without phonons or spin–orbit coupling, but for the values that name the coupling", "program": "dft", "known_error": "In our tests on 56 compounds of Tl, Pb or Bi, HSE06 without spin–orbit coupling missed the measured gap by 0.5 eV on average, and was usually too wide."}, "notes": ["HSE06's band edges were sought on its k-mesh, at points where the ground state's bands lie at or near their edges, and where its own levels pointed to a narrower gap. So a place that symmetry doesn't fix is usually taken from those bands, and is only rough.", "The change that spin–orbit coupling makes to the gap is from HSE06 made self-consistent with it.", "In our tests on 16 gaps under 4 eV, HSE06 with the coupling was 0.2 eV narrower than measured on average, and it can be 1 eV narrower in an ionic crystal.", "Coordinates of k are in the reciprocal axes of the conventional cell."], "values": {"band_gap_eV": 0.89, "gap_type": "indirect", "valence_top_at": "near k = (0, 0, 0.18)", "conduction_bottom_at": "near k = (0, 0, 0.75)", "least_direct_gap_eV": 1.75, "least_direct_gap_at": "near k = (0, 0, 0.75)", "band_gap_with_spin_orbit_eV": 0.68, "least_direct_gap_with_spin_orbit_eV": 1.52}, "structure": {"cell": {"a": 8.52, "c": 7.802}, "sites": [["K", "4c", 0, 0.5, 0], ["Pb", "2a", 0, 0, 0], ["Sn", "2b", 0, 0, 0.5], ["Te", "8i", 0.1859, 0.1859, 0.2873]], "relaxed_in": "r²SCAN+rVV10", "starting_structure": "a calculated one from the Alexandria database"}, "ground_state": {"method": "r²SCAN+rVV10", "program": "dft", "energy_above_hull_meV_per_atom": 12, "band_gap_eV": 0.59, "band_gap_with_spin_orbit_eV": 0.43, "magnetic_order": "none"}, "run_times": {"this_property": ["HSE06 single point with band energies, 2 runs (8 atoms, bands at 3 k-points): 23 s (3×3×3 k-mesh) and 35 s (4×4×4 k-mesh) on 16 vCPUs (Intel Xeon).", "HSE06+SOC single point with band energies (8 atoms, 3×3×3 k-mesh, bands at 3 k-points): 4.0 min on 16 vCPUs (Intel Xeon).", "Together these used 80 vCPU-minutes."]}}